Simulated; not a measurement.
{"material": "amorphous SiO₂/largely crystalline HfO₂ with an oxide layer of Sc", "family": "dipole layers between amorphous silica and largely crystalline hafnia", "design": {"dopant": "Sc", "codopant": null, "share": 50}, "added_cations_1e14_per_cm2": {"Sc": 7.26}, "method": "Learned potentials made this structure. NEP89 quenched the two films, and PET-MAD relaxed them, and then, with every mass set to 25 u, melted the middle of the stack at 5000 K, held it at 3200 K for 4.5 ps, cooled it to 1400 K in 9 ps and then to 100 K, and relaxed it. r²SCAN at 500 eV (PAW, Γ point, dipole correction) then relaxed it for up to 12 steps, towards 0.12 eV/Å. Atoms tagged 0 stayed where the potentials put them, and those tagged 2 moved as one body. The undoped stacks' and crystalline oxides' values were calculated beforehand in the DFT code, with the same PAW files. A threshold shift is the vacuum step of a blank, which is the same stack with a layer of HfO₂, less this stack's.", "check_against_measurements": "This method missed its check: for six elements, differences between mean shifts were 0.32 V off, where 0.25 was allowed and predicting no change gives 0.44. That supports a large change's direction, and not its size. The other quantities are unchecked. Measured with Sc alone, in other stacks: −0.05 V for a whole film of its oxide, with fixed charge taken out (Adachi et al., ECS Transactions 11(4), 157, 2007).", "limits": "There is no silicon channel, gate metal or fixed charge, and the layer was put at the interface by hand. The potentials have no explicit long-range electrostatics. PET-MAD's energies favour large dipoles more than r²SCAN's do, so it probably exaggerates differences between layers. The slab's free faces can set its gap. The melt's height is fixed by an assumed volume for each oxide, which the added thickness mostly repeats.", "note": "This is one small glass. Its step scatters from glass to glass by 0.6 to 1.2 V, depending on the layer, so only the mean of many is a prediction. A state's shares are as the DFT code divides it among the atoms, and another division would give other shares.", "zero_of_the_shifts": "The blank only adds HfO₂ to HfO₂, which should shift nothing, yet its vacuum step lies 0.26 ± 0.05 V from that of the stack with no layer, for an unknown cause. So the zero of these shifts is unsure by about that much, and those from the blank were mostly more negative than the measured ones. This layer's mean shift is negative from the blank and positive from the stack with no layer, so the calculation doesn't show which way it moves a threshold.", "threshold_shift_of_all_cells_V": {"mean": -0.062, "standard_error": 0.065, "cells": 127, "mean_from_the_stack_with_no_layer": 0.209}, "r2SCAN": {"vacuum_step_hafnia_less_silica_eV": -1.349, "slab_gap_eV": 4.286, "highest_filled_state_shares": {"O": 0.96, "Si": 0.0, "Hf": 0.04, "Sc": 0.0}, "lowest_empty_state_shares": {"O": 0.4, "Si": 0.0, "Hf": 0.43, "Sc": 0.16}, "threshold_shift_V": -0.291, "largest_force_left_eV_per_angstrom": 0.306, "dopants": {"Sc": {"effective_coordination_number": 4.05, "oxygen_bond_angstrom": 2.033, "share_of_its_oxygens_on_Si": 0.38, "share_of_its_oxygens_on_Hf": 0.5}}, "Si_O_Si_bridges": 43, "oxygens_on_one_Si": 10, "O_O_bonds": 0}, "HSE06_on_that_structure": {"vacuum_step_hafnia_less_silica_eV": -1.465, "slab_gap_eV": 5.389}, "structure_from_the_learned_potentials": {"cell_angstrom": [10.5, 10.5, 29.0], "elements": "O O Si O Si O Si O O O O Si O Si O O Si O O O O O O Si O O O O Si O O O Si Si Si O O Si O O Si O Si O O Si Si O O Si O Si Si O Si Si O O O O O O O O O O O Si O O Si Si O O Hf Hf O O O Hf Hf O O O O Hf Hf O Hf O Hf Hf O O O O O O O Hf Hf O O O O O O O O O Hf Hf O O O Hf Hf O O Hf O Hf O O O O Hf O Hf Hf O Hf Hf O O O O O Hf O Hf O O O O O O Sc O O O Sc Sc O O O Sc O Sc O O Sc Sc Sc", "tags": "00001100111011010101000000110000100001011011001110101111010001100100101011122122111212212221211121221111211112211212122221222111222112221212122111111111111111111111", "positions_angstrom": [[2.664, 7.051, 7.568], [5.564, 3.476, 8.039], [6.219, 0.589, 7.069], [2.446, 10.055, 8.979], [4.455, 4.12, 11.837], [8.486, 1.645, 10.525], [6.163, 3.412, 6.539], [1.375, 8.033, 5.535], [5.611, 8.416, 11.611], [6.741, 6.582, 10.142], [1.144, 5.673, 10.434], [8.824, 4.387, 7.357], [5.038, 5.738, 11.982], [5.718, 10.026, 11.852], [7.292, 1.156, 8.181], [10.413, 5.853, 14.658], [5.41, 6.345, 6.045], [4.111, 7.075, 9.926], [6.736, 7.254, 5.736], [0.231, 0.171, 9.973], [0.376, 8.959, 7.787], [8.032, 5.595, 8.037], [9.531, 3.603, 8.597], [0.558, 3.048, 8.619], [3.46, 4.846, 8.618], [6.916, 9.828, 6.335], [4.364, 0.063, 12.561], [8.286, 9.818, 10.158], [0.179, 8.973, 6.188], [4.008, 6.889, 5.351], [3.392, 2.081, 8.639], [5.607, 4.732, 5.722], [9.913, 5.426, 13.155], [7.649, 8.38, 6.527], [3.836, 6.4, 8.495], [9.908, 4.815, 6.216], [5.872, 1.86, 6.072], [9.421, 0.309, 10.879], [5.21, 6.528, 7.644], [0.982, 8.241, 10.302], [1.37, 4.275, 11.224], [7.77, 8.082, 8.137], [5.392, 6.982, 10.929], [9.346, 6.86, 9.806], [9.162, 8.438, 5.889], [3.307, 0.58, 8.017], [7.933, 6.801, 9.079], [0.373, 4.263, 12.505], [5.621, 7.296, 14.645], [0.934, 4.253, 6.111], [10.109, 6.778, 12.244], [4.21, 3.451, 8.903], [7.403, 0.672, 9.745], [5.976, 0.382, 10.474], [0.975, 9.458, 9.221], [6.637, 8.241, 15.407], [0.987, 2.714, 5.489], [4.821, 3.471, 10.416], [1.383, 4.032, 7.64], [1.86, 5.415, 5.478], [4.829, 0.07, 7.765], [1.109, 3.086, 10.142], [9.748, 0.116, 12.411], [2.594, 0.757, 6.562], [7.766, 3.491, 6.557], [6.783, 10.394, 13.059], [0.278, 0.039, 5.682], [2.464, 6.873, 5.948], [7.146, 7.535, 16.801], [0.528, 1.597, 7.871], [0.152, 6.924, 10.708], [1.073, 1.298, 6.341], [8.089, 8.413, 14.673], [4.324, 3.035, 16.174], [8.833, 5.413, 19.51], [2.457, 8.741, 23.228], [0.986, 8.744, 21.835], [4.506, 3.483, 19.774], [8.957, 8.752, 21.627], [2.458, 1.739, 23.227], [8.859, 8.809, 19.417], [2.464, 0.048, 20.007], [4.919, 8.546, 18.069], [1.311, 10.492, 23.649], [4.671, 5.422, 17.807], [2.458, 5.237, 23.226], [10.374, 3.49, 22.112], [0.03, 9.209, 14.919], [7.711, 5.243, 23.212], [3.756, 6.99, 23.598], [5.12, 6.992, 22.122], [3.704, 1.607, 19.574], [3.754, 10.49, 23.603], [7.11, 4.898, 18.536], [10.148, 7.039, 19.976], [1.378, 3.394, 16.106], [8.957, 1.742, 21.63], [6.566, 1.868, 17.57], [0.989, 5.24, 21.829], [5.118, 10.491, 22.125], [0.265, 3.558, 17.909], [10.032, 1.656, 18.287], [2.007, 8.962, 18.079], [1.91, 5.083, 18.227], [3.703, 8.745, 21.642], [4.856, 6.902, 20.003], [7.607, 7.204, 19.617], [7.746, 10.122, 18.336], [1.358, 7.243, 16.284], [6.233, 8.743, 21.829], [5.122, 3.491, 22.122], [2.736, 1.881, 16.361], [10.111, 3.864, 19.846], [6.235, 1.74, 21.836], [4.03, 0.844, 17.699], [10.376, 6.992, 22.111], [3.503, 5.322, 19.483], [9.008, 6.995, 23.58], [6.565, 10.49, 23.647], [7.71, 8.743, 23.214], [8.961, 5.244, 21.627], [6.124, 6.79, 18.342], [1.31, 3.492, 23.649], [9.006, 10.494, 23.59], [3.707, 1.738, 21.642], [2.398, 7.07, 19.751], [3.498, 8.774, 19.545], [9.881, 8.381, 17.73], [7.712, 1.74, 23.218], [10.372, 10.494, 22.115], [3.755, 3.487, 23.598], [5.82, 10.358, 17.807], [1.002, 0.299, 18.618], [6.235, 5.243, 21.828], [6.566, 3.495, 23.643], [1.313, 6.989, 23.643], [3.338, 5.52, 14.623], [9.006, 3.493, 23.583], [0.952, 7.033, 18.307], [3.707, 5.238, 21.642], [5.835, 3.734, 17.252], [0.989, 1.743, 21.833], [6.567, 6.994, 23.642], [10.227, 10.152, 19.993], [3.262, 0.384, 15.083], [1.185, 0.475, 16.61], [5.084, 3.496, 13.166], [8.73, 10.24, 13.977], [5.06, 0.012, 19.89], [2.034, 2.223, 18.496], [6.027, 9.785, 15.783], [1.812, 9.342, 15.761], [8.268, 3.5, 14.895], [2.84, 4.184, 11.843], [6.592, 4.38, 15.567], [9.055, 3.356, 16.714], [5.188, 5.375, 14.247], [8.483, 4.744, 13.379], [1.748, 5.353, 15.552], [8.308, 1.411, 15.062], [9.951, 5.588, 17.801], [9.731, 7.627, 15.724], [5.065, 0.675, 14.207], [8.503, 1.421, 17.106]]}, "structure_after_r2SCAN": {"cell_angstrom": [10.5, 10.5, 29.0], "elements": "O O Si O Si O Si O O O O Si O Si O O Si O O O O O O Si O O O O Si O O O Si Si Si O O Si O O Si O Si O O Si Si O O Si O Si Si O Si Si O O O O O O O O O O O Si O O Si Si O O Hf Hf O O O Hf Hf O O O O Hf Hf O Hf O Hf Hf O O O O O O O Hf Hf O O O O O O O O O Hf Hf O O O Hf Hf O O Hf O Hf O O O O Hf O Hf Hf O Hf Hf O O O O O Hf O Hf O O O O O O Sc O O O Sc Sc O O O Sc O Sc O O Sc Sc Sc", "tags": "00001100111011010101000000110000100001011011001110101111010001100100101011122122111212212221211121221111211112211212122221222111222112221212122111111111111111111111", "positions_angstrom": [[2.664, 7.051, 7.568], [5.564, 3.476, 8.039], [6.219, 0.589, 7.069], [2.446, 10.055, 8.979], [4.405, 4.086, 11.862], [8.421, 1.685, 10.492], [6.163, 3.412, 6.539], [1.375, 8.033, 5.535], [5.579, 8.428, 11.626], [6.748, 6.585, 10.155], [1.151, 5.719, 10.434], [8.824, 4.387, 7.357], [5.044, 5.714, 12.014], [5.595, 10.067, 11.804], [7.292, 1.156, 8.181], [10.362, 6.217, 14.66], [5.41, 6.345, 6.045], [4.111, 7.053, 9.94], [6.736, 7.254, 5.736], [0.212, 0.202, 9.987], [0.376, 8.959, 7.787], [8.032, 5.595, 8.037], [9.531, 3.603, 8.597], [0.558, 3.048, 8.619], [3.46, 4.846, 8.618], [6.916, 9.828, 6.335], [4.185, 0.122, 12.368], [8.281, 9.843, 10.179], [0.179, 8.973, 6.188], [4.008, 6.889, 5.351], [3.392, 2.081, 8.639], [5.607, 4.732, 5.722], [9.922, 5.648, 13.19], [7.649, 8.38, 6.527], [3.836, 6.4, 8.495], [9.908, 4.815, 6.216], [5.872, 1.86, 6.072], [9.389, 0.38, 10.873], [5.21, 6.528, 7.644], [0.999, 8.282, 10.277], [1.32, 4.334, 11.255], [7.77, 8.082, 8.137], [5.397, 6.988, 10.929], [9.356, 6.864, 9.792], [9.162, 8.438, 5.889], [3.307, 0.58, 8.017], [7.941, 6.801, 9.078], [0.329, 4.423, 12.548], [5.346, 7.859, 14.526], [0.934, 4.253, 6.111], [10.147, 6.943, 12.219], [4.21, 3.451, 8.903], [7.371, 0.665, 9.738], [5.921, 0.346, 10.39], [0.959, 9.499, 9.215], [6.364, 8.776, 15.347], [0.987, 2.714, 5.489], [4.798, 3.488, 10.427], [1.383, 4.032, 7.64], [1.86, 5.415, 5.478], [4.829, 0.07, 7.765], [1.068, 3.134, 10.168], [9.661, 0.304, 12.422], [2.594, 0.757, 6.562], [7.766, 3.491, 6.557], [6.598, 10.633, 12.976], [0.278, 0.039, 5.682], [2.464, 6.873, 5.948], [6.749, 8.035, 16.746], [0.528, 1.597, 7.871], [0.165, 6.978, 10.682], [1.073, 1.298, 6.341], [7.862, 8.846, 14.685], [3.837, 3.765, 16.516], [8.522, 6.014, 19.44], [2.108, 9.356, 23.151], [0.638, 9.359, 21.757], [4.201, 4.093, 19.732], [8.608, 9.367, 21.55], [2.11, 2.354, 23.15], [8.549, 9.401, 19.313], [2.138, 0.662, 19.947], [4.572, 9.126, 18.015], [0.962, 11.107, 23.571], [4.37, 6.069, 17.769], [2.109, 5.852, 23.148], [10.026, 4.105, 22.035], [-0.213, 9.666, 14.893], [7.362, 5.857, 23.135], [3.407, 7.604, 23.52], [4.772, 7.606, 22.045], [3.38, 2.22, 19.472], [3.406, 11.105, 23.526], [6.782, 5.497, 18.517], [9.835, 7.636, 19.898], [1.016, 3.915, 16.041], [8.609, 2.356, 21.553], [6.172, 2.431, 17.492], [0.641, 5.854, 21.752], [4.77, 11.106, 22.047], [-0.097, 4.109, 17.802], [9.703, 2.212, 18.169], [1.657, 9.542, 18.035], [1.612, 5.68, 18.084], [3.354, 9.36, 21.564], [4.505, 7.515, 19.959], [7.305, 7.807, 19.582], [7.386, 10.676, 18.24], [1.156, 7.795, 16.235], [5.884, 9.357, 21.751], [4.773, 4.105, 22.044], [2.436, 2.442, 16.243], [9.786, 4.456, 19.756], [5.886, 2.354, 21.758], [3.622, 1.326, 17.608], [10.027, 7.606, 22.033], [3.188, 5.917, 19.402], [8.659, 7.609, 23.503], [6.216, 11.104, 23.569], [7.361, 9.357, 23.136], [8.612, 5.858, 21.55], [5.797, 7.41, 18.344], [0.962, 4.106, 23.571], [8.657, 11.109, 23.513], [3.358, 2.353, 21.564], [2.075, 7.651, 19.68], [3.158, 9.393, 19.483], [9.553, 8.915, 17.624], [7.364, 2.355, 23.14], [10.024, 11.109, 22.038], [3.406, 4.102, 23.52], [5.45, 10.925, 17.664], [0.699, 0.896, 18.544], [5.886, 5.857, 21.75], [6.217, 4.11, 23.566], [0.964, 7.603, 23.566], [3.131, 5.885, 14.518], [8.657, 4.108, 23.506], [0.646, 7.612, 18.25], [3.358, 5.852, 21.564], [5.544, 4.339, 17.251], [0.64, 2.357, 21.755], [6.218, 7.608, 23.564], [9.892, 10.754, 19.9], [3.054, 1.076, 14.895], [0.932, 1.03, 16.522], [4.94, 3.263, 13.136], [8.509, 10.65, 13.947], [4.714, 0.619, 19.806], [1.677, 2.814, 18.457], [5.758, 10.302, 15.698], [1.534, 9.868, 15.712], [7.89, 3.889, 14.833], [2.8, 4.216, 11.871], [6.192, 4.852, 15.455], [8.622, 3.897, 16.663], [4.966, 5.979, 14.192], [8.436, 5.067, 13.378], [1.662, 5.839, 15.69], [8.048, 1.834, 15.031], [9.624, 6.168, 17.707], [9.541, 8.031, 15.649], [4.767, 1.205, 13.827], [8.129, 1.933, 17.077]]}, "run_times": ["melt and quench of 2 cells with the learned potential PET-MAD, 64 runs (164 atoms): 3,988 to 5,623 s each on 4 vCPUs (AMD EPYC).", "r²SCAN relaxation, 127 runs (164 atoms): 100 to 1,087 s each on 16 vCPUs (AMD EPYC, Intel Xeon).", "HSE06 single point, 4 runs (164 atoms): 388 to 533 s each on 16 vCPUs (AMD EPYC)."]}